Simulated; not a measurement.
{"what": "the O 1s and Si 2p XPS lines at a defect", "defect": "interstitial H", "place": "4.0 Å into the amorphous SiO₂ from interface 2, amorphous HfO₂ over amorphous SiO₂", "stack": "amorphous HfO₂ on amorphous SiO₂", "series": ["XPS lines: interstitial H in a stack of amorphous HfO₂ on amorphous SiO₂, by its depth at interface 2, amorphous HfO₂ over amorphous SiO₂"], "model": "The clean cell has 225 atoms and is 11.0 × 11.0 Å in the plane. It repeats 12 Å of amorphous HfO₂ and 12 Å of amorphous SiO₂, with no vacuum. The periodic stack has 12 Å of amorphous HfO₂ and 12 Å of amorphous SiO₂, with two abrupt interfaces and no hydrogen. Both glasses were melted and quenched together, with walls to keep their cations from mixing, on the learned potential NEP89, and then annealed on the learned potential PET-MAD, while a restraint kept the layers from polarising along the normal. This one was chosen from 12 that r²SCAN relaxed, by their energies, gaps, built-in fields and odd coordinations. r²SCAN aged it by keeping whichever of 441 local disturbances lowered it, and relaxed its atoms and its period at a fixed area. It is one model of many possible local structures.", "method": "XPS binding energies by ΔSCF in VASP 6.6.1, with plane waves to 420 eV and PAW potentials, in the screened hybrid HSE06, the meta-GGA r²SCAN and the GGA PBEsol, each self-consistent. A binding energy is the total energy with one core electron taken from one atom, less the ground state's, with the atoms held. The valence electrons relax about the hole. The hole is spherical and has no spin, and the other core electrons are frozen, so there are no multiplets, spin–orbit splittings, satellites or widths. The structures were relaxed beforehand in our DFT code's HSE06. The runs have the one k-point (¼, ¼, ¼). The electron leaves the cell, and the hole's periodic images are removed by this study's own solution of Komsa and Pasquarello's model, with the layers' calculated optical permittivities. That leaves a lone hole at its nearest interface, with the thick layer on each side going on for ever, and with any layer of under 8.5 Å between them as it is. No layer has free carriers. The defect has the lowest form that a search found near its site, from starts that were built by rule or proposed by learned potentials. It's named as it was built, and its bonds show what it became. Only a few of the added and near atoms have a hole. Most near ones were picked for a bond to an added atom or for the largest change of their potential in our DFT code, so they aren't typical. Each charge has the spin that a search for lower electronic states found in our DFT code, and keeps it with the hole. Of the charges that stayed at the defect, those given are up to three that HSE06 has lowest as the Fermi level crosses the gap of amorphous HfO₂, with the one at its top, and the neutral one of a bare O vacancy. None under −4 was tried, and those over +4 only for some impurities and added protons. The defect's own images are removed by that model too, with static permittivities, and its cell is lined up with the clean stack at the far atoms. The PAW files are H, Hf_sv_GW, O and Si_GW. VASP's warning from BRMIX comes once, as a charged cell's run starts from neutral atoms' densities, and is harmless there. Where mixing didn't settle, a run went on by direct minimisation, and any error from FEXCP is that first try's.", "known_errors": "Against measurements, this study's HSE06 values (r²SCAN's at metals) were off on average by 0.32 eV (28.4%) in 55 shifts of atoms at interfaces or defects (with the right sign in 50 of the 51 of 0.3 eV or more), 0.33 eV (12.1%) in 16 shifts between layers (with the right sign in 16 of the 16 of 0.3 eV or more) and 0.42 eV (42% of a typical shift of 1 eV) in 38 lines counted from another element's or from a metal's Fermi level. Our marks are 25% with nine right signs in ten for each of the first two groups, and 0.5 eV for the third. By those, the first misses. Without GeO₂'s values, whose miss led us to change Ge's PAW file, the first group was 0.29 eV (26.6%) off, and the first misses. 49 more measured values have no calculated one. A measured peak's assignment to a bonding is itself often inferred, and some were measured on another shell, as Ga's and Ge's 3d. Of the shifts in the first two groups, O's 12 were 0.50 eV (32.1%) off; Si's 36 were 0.20 eV (10.8%) off. As a test of the frozen core, HSE06's shifts between gas molecules were set against all-electron ΔSCF in PySCF: O 1s was, on average over 15 shifts, 0.02 eV (1%) off; Si 2p was, on average over 5 shifts, 0.26 eV (12%) too large. In r²SCAN, a cell of twice the area moved six shifts in three clean stacks by up to 0.04 eV (4% of a shift of 1 eV), and a 4 × 4 mesh of k-points by up to 0.01. A shift between two layers includes this model's interface dipole. Its error can only be judged from the band offsets, which have the functional's own error too. In our DFT code's HSE06 its barrier for holes from amorphous HfO₂ into amorphous SiO₂, as a mean over its interfaces, is 0.37 eV (36%) under the median of 2 laboratories' measurements. Over this study's defects the size checks average 0.02, 0.03 and 0.07 eV at charges 0, ±1 and ±2 (about 9, 3 and 6% of the initial-state changes), though far-reaching forms have none. At ±3 and ±4, where few have one, the correction for the defect's images averages 0.4 eV (25%). No higher charge has one, so those are the least sure. ", "notes": ["With the defect in charge −1, 8 bonds beyond the defect's own atoms have formed or broken, so the changes include a rearrangement of the stack."], "conventions": "A shift is positive where the binding energy is higher, and counts from a layer's mean line in the clean stack: O 1s from that of the amorphous HfO₂ and Si 2p from that of the amorphous SiO₂. A mean line is that of the layer's regular inner atoms, with their mean initial state and the mean screening of up to three of them. A shift's initial-state part is that of the core's Kohn–Sham level in the ground state, and its final-state part is the rest, which comes from how the hole is screened. Each binding energy is calculated as a difference from the same line in a gas, and put on an absolute scale by the measured O 1s at 539.9 eV in H₂O (as given in Huang, J. Chem. Theory Comput., 20, 7990, 2024) and Si 2p at 107.3 eV in SiH₄ (as given in Ozaki, arXiv:1607.05544, 2016). A shift uses no measured value. The valence edge of amorphous HfO₂ is its bulk's, at the layer's middle in the clean stack, in each functional's own bands, and a crystal's includes spin–orbit coupling. Its distance from this cell's last filled level is our DFT code's, with r²SCAN's for PBEsol. A measurement from the Fermi level is higher by that level's height over the edge. An IAO charge is an atom's charge in our DFT code's intrinsic atomic orbitals, in HSE06, without the hole. Atoms keep their numbers in the clean stack. A depth counts from the plane that divides two layers, which an interface's own atoms can lie on either side of. Interface 1 is amorphous HfO₂ under amorphous SiO₂. Interface 2 is amorphous HfO₂ over amorphous SiO₂. Added atoms follow the last. A change is an atom's binding energy with the defect, less its own in the clean stack. Places in Å count from the defect's centre, with z across the layers.", "mean_lines_of_the_clean_stack": [{"line": "O 1s", "layer": "amorphous HfO₂", "inner_atoms": 38, "of_which_a_hole_counts_in_the_mean": 3, "shift_eV": "the zero", "O 1s binding energy from the valence edge of amorphous HfO₂, eV": {"HSE06": 527.54, "r²SCAN": 528.27, "PBEsol": 528.68}, "standard_deviation_of_their_initial_state_shifts_in_PBEsol_eV": 0.28, "slope_of_the_layer's_initial_state_shifts_along_z_in_PBEsol_eV_per_nm": -0.24, "part of the line that is screening by the other layers, in the continuum model, eV": 0.06}, {"line": "Si 2p", "layer": "amorphous SiO₂", "inner_atoms": 16, "of_which_a_hole_counts_in_the_mean": 3, "shift_eV": "the zero", "Si 2p binding energy from the valence edge of amorphous HfO₂, eV": {"HSE06": 100.16, "r²SCAN": 100.88, "PBEsol": 100.97}, "standard_deviation_of_their_initial_state_shifts_in_PBEsol_eV": 0.2, "slope_of_the_layer's_initial_state_shifts_along_z_in_PBEsol_eV_per_nm": -0.17, "part of the line that is screening by the other layers, in the continuum model, eV": -0.11}, {"line": "O 1s", "layer": "amorphous SiO₂", "inner_atoms": 34, "of_which_a_hole_counts_in_the_mean": 3, "shift_eV": {"HSE06": 1.75, "r²SCAN": 1.81, "PBEsol": 1.71}, "O 1s binding energy from the valence edge of amorphous HfO₂, eV": {"HSE06": 529.28, "r²SCAN": 530.08, "PBEsol": 530.39}, "standard_deviation_of_their_initial_state_shifts_in_PBEsol_eV": 0.18, "slope_of_the_layer's_initial_state_shifts_along_z_in_PBEsol_eV_per_nm": -0.17, "part of the line that is screening by the other layers, in the continuum model, eV": -0.1}], "the_same_atoms_in_the_clean_stack": [{"atom": "O174", "place": "6.0 Å into the amorphous SiO₂ from interface 1", "bonds_angstrom": {"Si137": 1.626, "Si152": 1.634}, "bond_angles_degrees": [129], "iao_charge": -0.93, "O 1s shift, eV": {"HSE06": 1.66, "r²SCAN": 1.73, "PBEsol": 1.6}, "parts_of_PBEsol's_shift_eV": {"initial_state": 0.07, "final_state": 1.53}}, {"atom": "Si128", "place": "1.5 Å into the amorphous SiO₂ from interface 2", "bonds_angstrom": {"O59": 1.607, "O175": 1.623, "O42": 1.631, "O176": 1.646}, "iao_charge": 1.82, "Si 2p shift, eV": {"HSE06": -0.21, "r²SCAN": -0.22, "PBEsol": -0.22}, "parts_of_PBEsol's_shift_eV": {"initial_state": -0.04, "final_state": -0.18}}, {"atom": "Si137", "place": "5.3 Å into the amorphous SiO₂ from interface 2", "bonds_angstrom": {"O172": 1.6, "O174": 1.626, "O167": 1.629, "O190": 1.632}, "iao_charge": 1.82, "Si 2p shift, eV": {"HSE06": 0.04, "r²SCAN": 0.04, "PBEsol": 0.04}, "parts_of_PBEsol's_shift_eV": {"initial_state": 0.05, "final_state": -0.01}}], "with_the_defect": [{"charge": "+1", "net_spin_moment_mu_B": 0, "Fermi levels at which our DFT code's HSE06 has it lowest of the charges that stayed at the defect, in eV over the valence edge of amorphous HfO₂ where that layer comes nearest, in a gap of 5.55 eV": [0.0, 3.86], "place": "5.7 Å into the amorphous SiO₂ from interface 1", "new_bonds_angstrom": {"O174–H226": 0.98}, "atoms_with_a_hole": [{"atom": "O174", "which": "bonded to the added H", "place": "5.8 Å into the amorphous SiO₂ from interface 1", "bonds_angstrom": {"H226": 0.983, "Si137": 1.766, "Si152": 1.777}, "bond_angles_degrees": [111, 122, 126], "iao_charge": -0.76, "O 1s shift, eV": {"HSE06": 5.38, "r²SCAN": 5.4, "PBEsol": 5.1}, "parts_of_PBEsol's_shift_eV": {"initial_state": 3.43, "final_state": 1.67}, "change_eV": {"HSE06": 3.72, "r²SCAN": 3.67, "PBEsol": 3.5}, "parts_of_PBEsol's_change_eV": {"initial_state": 3.36, "final_state": 0.14}}, {"atom": "Si128", "which": "7.4 Å from the defect's centre", "place": "1.5 Å into the amorphous SiO₂ from interface 2", "bonds_angstrom": {"O59": 1.605, "O175": 1.624, "O42": 1.631, "O176": 1.641}, "iao_charge": 1.82, "Si 2p shift, eV": {"HSE06": 0.06, "r²SCAN": 0.04, "PBEsol": 0.03}, "parts_of_PBEsol's_shift_eV": {"initial_state": 0.2, "final_state": -0.17}, "change_eV": {"HSE06": 0.27, "r²SCAN": 0.26, "PBEsol": 0.25}, "parts_of_PBEsol's_change_eV": {"initial_state": 0.24, "final_state": 0.01}}, {"atom": "Si137", "which": "2.4 Å from the defect's centre", "place": "5.3 Å into the amorphous SiO₂ from interface 2", "bonds_angstrom": {"O172": 1.578, "O167": 1.597, "O190": 1.6, "O174": 1.766}, "iao_charge": 1.85, "Si 2p shift, eV": {"HSE06": 1.72, "r²SCAN": 1.68, "PBEsol": 1.61}, "parts_of_PBEsol's_shift_eV": {"initial_state": 1.64, "final_state": -0.03}, "change_eV": {"HSE06": 1.68, "r²SCAN": 1.64, "PBEsol": 1.57}, "parts_of_PBEsol's_change_eV": {"initial_state": 1.59, "final_state": -0.02}}], "near_atoms_angstrom": {"H226": [0.0, 0.0, 0.0], "O174": [0.96, 0.18, 0.12], "O182": [-1.02, -1.39, -0.77], "Si152": [1.96, -1.09, -0.62], "Si137": [1.53, 1.51, 1.13], "O200": [1.17, -1.8, -1.83], "O172": [0.55, 2.68, 0.75], "Si155": [-0.43, -1.83, -2.24], "O57": [0.2, -1.84, 2.35], "O188": [-1.04, 0.41, 2.8], "Si121": [-1.94, -2.31, 0.21], "O165": [-2.26, -1.4, 1.48], "O68": [2.22, -2.01, 0.65], "Si143": [-1.23, -1.18, 2.7], "O90": [-0.95, 2.16, -2.17], "O190": [1.42, 1.15, 2.68], "O110": [3.19, -0.21, -1.12], "Si128": [-4.33, 3.47, 4.94]}, "PBEsol's initial-state changes of the near atoms' lines, with no hole, eV": {"O174 1s": 3.36, "O182 1s": 1.26, "Si152 2p": 1.53, "Si137 2p": 1.59, "O200 1s": 1.1, "O172 1s": 1.14, "Si155 2p": 0.9, "O57 1s": 0.81, "O188 1s": 0.82, "Si121 2p": 0.8, "O165 1s": 0.8, "O68 1s": 1.14, "Si143 2p": 0.78, "O90 1s": 0.53, "O190 1s": 1.16, "O110 1s": 1.07}}, {"charge": "−1", "net_spin_moment_mu_B": 0, "Fermi levels at which our DFT code's HSE06 has it lowest of the charges that stayed at the defect, in eV over the valence edge of amorphous HfO₂ where that layer comes nearest, in a gap of 5.55 eV": [3.87, 5.55], "place": "3.0 Å into the amorphous SiO₂ from interface 2", "new_bonds_angstrom": {"Hf16–O42": 2.08, "Hf16–O225": 2.23, "Hf22–O102": 2.19, "Hf22–O216": 2.54, "Si128–H226": 1.46}, "broken_bonds_angstrom": {"Hf5–O170": 2.85, "Hf16–O102": 3.28, "Hf28–O89": 3.06, "O42–Si128": 2.71}, "atoms_with_a_hole": [{"atom": "O174", "which": "6.9 Å from the defect's centre", "place": "6.0 Å into the amorphous SiO₂ from interface 2", "bonds_angstrom": {"Si137": 1.63, "Si152": 1.635}, "bond_angles_degrees": [132], "iao_charge": -0.93, "O 1s shift, eV": {"HSE06": 1.62, "r²SCAN": 1.69, "PBEsol": 1.57}, "parts_of_PBEsol's_shift_eV": {"initial_state": 0.05, "final_state": 1.52}, "change_eV": {"HSE06": -0.04, "r²SCAN": -0.03, "PBEsol": -0.03}, "parts_of_PBEsol's_change_eV": {"initial_state": -0.02, "final_state": -0.01}}, {"atom": "Si128", "which": "bonded to the added H", "place": "1.8 Å into the amorphous SiO₂ from interface 2", "bonds_angstrom": {"H226": 1.461, "O59": 1.615, "O176": 1.634, "O175": 1.648}, "iao_charge": 1.55, "Si 2p shift, eV": {"HSE06": -1.24, "r²SCAN": -1.25, "PBEsol": -1.19}, "parts_of_PBEsol's_shift_eV": {"initial_state": -0.95, "final_state": -0.24}, "change_eV": {"HSE06": -1.04, "r²SCAN": -1.03, "PBEsol": -0.97}, "parts_of_PBEsol's_change_eV": {"initial_state": -0.9, "final_state": -0.07}}, {"atom": "Si137", "which": "5.6 Å from the defect's centre", "place": "5.3 Å into the amorphous SiO₂ from interface 2", "bonds_angstrom": {"O172": 1.606, "O167": 1.629, "O174": 1.63, "O190": 1.637}, "iao_charge": 1.82, "Si 2p shift, eV": {"HSE06": 0.03, "r²SCAN": 0.02, "PBEsol": 0.03}, "parts_of_PBEsol's_shift_eV": {"initial_state": 0.05, "final_state": -0.02}, "change_eV": {"HSE06": -0.01, "r²SCAN": -0.02, "PBEsol": -0.01}, "parts_of_PBEsol's_change_eV": {"initial_state": 0.0, "final_state": -0.01}}], "near_atoms_angstrom": {"H226": [0.0, 0.0, 0.0], "Si128": [0.33, -0.81, 1.17], "O176": [-0.82, -1.97, 1.11], "O42": [1.63, 1.57, 1.11], "O175": [1.85, -1.41, 1.05], "O59": [0.26, -0.14, 2.64], "O87": [0.37, 2.72, -1.03], "Si130": [1.75, 2.4, -0.23], "O166": [-0.1, 1.01, -3.04], "O96": [-2.39, 1.88, 1.24], "O158": [-2.04, 2.03, -1.6], "Si147": [-0.62, 2.34, -2.25], "O201": [2.72, 1.73, -1.36], "Hf16": [1.31, 1.47, 3.17], "Si149": [3.21, -1.05, 1.82], "O208": [-0.09, 2.85, 2.58], "O117": [-3.88, 0.62, -0.36], "Si137": [-4.55, -2.28, -2.28], "O174": [-5.06, -3.65, -3.01]}, "PBEsol's initial-state changes of the near atoms' lines, with no hole, eV": {"Si128 2p": -0.9, "O176 1s": -0.6, "O42 1s": -1.18, "O175 1s": 0.03, "O59 1s": -0.33, "O87 1s": -0.21, "Si130 2p": -0.84, "O166 1s": -0.17, "O96 1s": 0.05, "O158 1s": -0.06, "Si147 2p": -0.08, "O201 1s": -0.27, "Hf16 4f": 0.03, "Si149 2p": 0.43, "O208 1s": -0.07, "O117 1s": -0.02}}], "agreement_of_the_functionals_on_the_changes": {"margin": 0.1, "all methods": {"on_each_atom's_sign": {"agree": 4, "disagree": 0, "too_close_to_tell": 2}, "on_each_pair's_order": {"agree": 14, "disagree": 0, "too_close_to_tell": 1}}, "r²SCAN against HSE06": {"on_each_atom's_sign": {"agree": 4, "disagree": 0, "too_close_to_tell": 2}, "on_each_pair's_order": {"agree": 14, "disagree": 0, "too_close_to_tell": 1}, "mean_difference": -0.015, "mean_absolute_difference_as_percent_of_the_mean_size": 1.9, "mean_absolute_difference_in_changes_between_atoms_as_percent_of_their_mean_size": 1.5}, "PBEsol against HSE06": {"on_each_atom's_sign": {"agree": 4, "disagree": 0, "too_close_to_tell": 2}, "on_each_pair's_order": {"agree": 14, "disagree": 0, "too_close_to_tell": 1}, "mean_difference": -0.045, "mean_absolute_difference_as_percent_of_the_mean_size": 6.4, "mean_absolute_difference_in_changes_between_atoms_as_percent_of_their_mean_size": 6.3}}, "median minutes for one hole on 32 CPUs, with each functional starting from the last one's orbitals": {"PBEsol": 5.1, "r²SCAN": 5.3, "HSE06": 31.3}, "run_times": ["single points of the ground state in VASP, in PBEsol, then r²SCAN, then HSE06, 3 runs (225 to 226 atoms): 2,423 to 4,629 s each on 32 vCPUs (AMD EPYC).", "single points with a core hole in VASP, in PBEsol, then r²SCAN, then HSE06, 17 runs (225 to 226 atoms): 1,637 to 3,820 s each on 32 vCPUs (AMD EPYC, Intel Xeon)."]}